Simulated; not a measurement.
{"property": "hyperfine couplings of a paramagnetic defect, as ESR and ENDOR would see them", "host": "crystalline InGaZnO₄, with Ga and Zn ordered in rows", "formula": "InGaZnO4", "defect": "Ga on a site of Zn next to a vacancy of In", "symbol": "Ga_Zn–v_In", "charge": -1, "spin_S": "1/2", "lies_on": "site 2 of In's 2 kinds (6 O at a mean 2.19 Å in the crystal)", "method": "Every coupling is calculated by DFT, and not measured, in the plane-wave PAW program VASP 6.6.1 (a patched build), with the tensors as in Szász, Hornos, Marsman and Gali (Phys. Rev. B 88, 075202). Each is under its method's name: the screened hybrid HSE06; DD-PBE0, an unscreened hybrid with a share of 1/ε∞ = 0.247 of exact exchange (with ε∞ from r²SCAN in our DFT code); the meta-GGA r²SCAN; or the GGA PBEsol. With less exact exchange a trapped carrier tends to spread further. The cell has 168 sites, on r²SCAN's lattice from our DFT code, with the Γ point alone, a cutoff of 405 eV and the PAW files Ga_d_GW, In_d, O and Zn_GW. The starting structure and the spin came from an earlier search over sites, shapes and spins, in r²SCAN and HSE06 in our DFT code. HSE06 relaxed it at that spin, aiming at forces under 0.05 eV/Å. Each method was then made self-consistent at that one structure and spin, from HSE06's orbitals. The contact term includes VASP's perturbative term for the core's polarisation at O, which VASP finds with a GGA's potential in every method. It leaves out the frozen core's polarisation at Ga, In and Zn. The calculation is scalar-relativistic, with no spin–orbit coupling, and so has no g shift and no orbital term. It has no vibrations either. Nuclear spins, moments and abundances are from EasySpin's table, after Stone (IAEA INDC(NDS)-0658 and 0650). For Zn the quadrupole moment is from Stone's later table (INDC(NDS)-0833).", "lab_check": "For nuclei other than transition-metal guests' own, the method passed its check against 73 measured couplings of 45 centres: HSE06's median error in a coupling's size was 7%, with 65 within 30%. DD-PBE0's was 7%, r²SCAN's 10% and PBEsol's 19%. HSE06's median error in 16 measured quadrupole couplings' sizes was 8%, and 58 of 71 centres had the point group of their source's model. Signs weren't checked, and many of the measured values were read from abstracts or from others' tables. Another 8 measured centres have no finished calculation.", "known_error": "In tests in HSE06 on a few centres, the largest coupling of the atom with the most spin changed by up to 7% in a cell twice as large (5 centres, in SiC, AlN, Si₃N₄ and HfO₂), by up to 3% with a higher cutoff and finer grids (9 centres), and by under 1% when relaxed further (10). In the first two of those tests, weaker couplings changed by up to 11% and 6%. All of those were at the Γ point. For five more centres in smaller cells of InGaZnO₄, In₂O₃ and ZnO, three of them at a mean-value point, the higher cutoff and finer grids changed none by over 4%. In narrower gaps the spin reaches further, and the errors are larger: for Se⁺ in Si, in PBEsol, 512 sites on a mesh changed the nearest Si's coupling by about 20%, and a weaker one by over a factor of two. Each PAW file was tested on a few small radicals or free ions, against all-electron X2C in PySCF in the same functional, with the coupling's operator by our own code. Each isotope below has VASP's error in a for the worst test with s-like spin, and for the worst with pure p or d spin, whose a comes from polarisation alone, where there was such a test. Those errors are percentages of the all-electron HSE06 value, and a positive one lies on the side away from zero. With p or d spin, much of r²SCAN's and PBEsol's difference from HSE06 in a is this error in the core's treatment, so b and the atoms' spins compare the functionals more fairly. The field gradients weren't tested in that way. Quadrupole couplings of B, Zn, Ga, Ge and In may be somewhat off. Searching 61 defects again, with three times the random moves, found a lower state at 7 of their 183 stable charges (4%).", "definitions": "Couplings are for H = S·A·I, with the state's whole spin S, and include the sign of the isotope's magnetic moment. The isotropic part a is the contact term. The axial part b is half of the dipolar principal value of largest size, so an axial tensor has a + 2b along its axis and a − b across it. At g = 2, 28.0 MHz splits a line by 1 mT. Vzz is the electric field gradient's principal value of largest size, and η is |Vxx − Vyy|/|Vzz|. In the methods other than HSE06, b and Vzz are from the principal values whose axes lie nearest to HSE06's. An atom's spin is the net spin, in electrons, of all the space that is nearer to it than to any other atom, so a vacancy's is shared among its neighbours. The parts by angular momentum are those within its PAW sphere, which misses much of a diffuse orbital and can take in some of a neighbour's. Places are in Å from the defect's middle. They and the axes are in the Cartesian frame of the primitive cell below. A small v is a vacancy.", "structure_in_HSE06": {"in_words": "One Ga lies on a 5-fold site of Zn, with 4 O at 1.81 to 1.90 Å. A 6-fold site of In is empty, 3.52 Å from the Ga. A host's atom between the sites, with an empty site beside it, has sometimes just swung aside, with its bonds whole.", "atoms_as_element_x_y_z_spin": ["Ga 0.84 0.49 1.47 0.00", "O 1.01 0.58 -0.33 0.00", "O 2.45 -0.40 1.90 0.00", "O 0.87 2.33 1.90 0.00", "O -0.79 -0.45 1.78 0.00", "O -2.64 -1.52 -2.60 0.93", "O 0.90 0.52 3.84 0.00", "O -0.87 -2.59 -0.28 0.01", "O -2.68 0.54 -0.26 0.01", "O -0.82 1.65 -2.67 0.00", "O 1.03 -1.54 -2.68 0.00"]}, "spin_on_all_atoms_by_element": {"HSE06": {"Ga": 0.0, "In": -0.01, "O": 1.01, "Zn": 0.01}, "DD-PBE0": {"Ga": 0.0, "In": -0.01, "O": 1.0, "Zn": 0.01}, "r²SCAN": {"Ga": 0.0, "In": -0.01, "O": 0.99, "Zn": 0.03}, "PBEsol": {"Ga": 0.0, "In": -0.01, "O": 0.95, "Zn": 0.06}}, "isotopes": {"⁶⁹Ga": {"I": "3/2", "γ/2π_MHz/T": 10.248, "Q_barn": 0.171, "natural_abundance_percent": 60.108, "tests_on_radicals": {"with s-like spin": {"all_electron_a_in_HSE06_MHz": 1783, "VASP's_error_percent": {"HSE06": -1, "r²SCAN": -3, "PBEsol": 0}}, "with pure p spin": {"all_electron_a_in_HSE06_MHz": -310, "VASP's_error_percent": {"HSE06": 22, "r²SCAN": 31, "PBEsol": 5}}, "VASP's_error_in_b_in_HSE06_percent": -2}}, "¹⁷O": {"I": "5/2", "γ/2π_MHz/T": -5.774, "Q_barn": -0.0256, "natural_abundance_percent": 0.038, "tests_on_radicals": {"with s-like spin": {"all_electron_a_in_HSE06_MHz": -275, "VASP's_error_percent": {"HSE06": 3, "r²SCAN": 15, "PBEsol": 6}}, "with pure p spin": {"all_electron_a_in_HSE06_MHz": -58.8, "VASP's_error_percent": {"HSE06": 5, "r²SCAN": 69, "PBEsol": 19}}, "VASP's_error_in_b_in_HSE06_percent": 2}}, "¹¹⁵In": {"I": "9/2", "γ/2π_MHz/T": 9.386, "Q_barn": 0.77, "natural_abundance_percent": 95.71, "tests_on_radicals": {"with s-like spin": {"all_electron_a_in_HSE06_MHz": 3007, "VASP's_error_percent": {"HSE06": -3, "r²SCAN": 0, "PBEsol": 1}}, "with pure p spin": {"all_electron_a_in_HSE06_MHz": -489, "VASP's_error_percent": {"HSE06": -3, "r²SCAN": 2, "PBEsol": -2}}, "VASP's_error_in_b_in_HSE06_percent": 0}}, "⁶⁷Zn": {"I": "5/2", "γ/2π_MHz/T": 2.669, "Q_barn": 0.122, "natural_abundance_percent": 4.1, "tests_on_radicals": {"with s-like spin": {"all_electron_a_in_HSE06_MHz": 577, "VASP's_error_percent": {"HSE06": -2, "r²SCAN": -1, "PBEsol": 0}}, "VASP's_error_in_b_in_HSE06_percent": 3}}}, "about_the_shells": "No symmetry was imposed on the runs. The approximate point group has those of the crystal's operations that keep the nearby atoms within 0.07 Å (0.2 Å in a flexible network, if its bonds match), and the main spins and their couplings within 15%, in HSE06 or on a mesh if one was run. Spins and tensors are averaged over it, since the supercell and its k-point often have less symmetry than the defect. Where they split like nuclei by more than that, the group found is too low. A shell is the nuclei of one element that lie about as far from the defect's middle and whose principal values match within about 5% of the largest, by symmetry or by chance. Its values are their mean, and its place, neighbours and axis are those of one of them. Only the defect's own atoms, those with the most spin and the most strongly coupled are given, and none that lies nearly as close to the defect's image in the next cell. The values are for one frozen structure, whose spin can be gathered on fewer atoms than ESR finds. A real centre that hops or tunnels between like distortions shows their average, and one on another of the host's sites may differ.", "approximate_point_group": "Cs", "shells": [{"nucleus": "⁶⁹Ga", "count": 1, "role": "the defect's own", "place_Å": "0.84 0.49 1.47", "from_the_nearest_atom_with_the_most_spin_Å": 5.72, "neighbours": "4 O at 1.81 to 1.90 Å", "spin_on_each_atom": {"HSE06": 0.0, "DD-PBE0": 0.0, "r²SCAN": 0.0, "PBEsol": 0.0}, "isotropic_a_MHz": {"HSE06": 0.0, "DD-PBE0": -0.05, "r²SCAN": -0.07, "PBEsol": -0.81}, "axial_b_MHz": {"HSE06": 0.1, "DD-PBE0": 0.09, "r²SCAN": 0.09, "PBEsol": 0.07}, "principal_values_in_HSE06_MHz": [0.19, -0.11, -0.07], "axis_of_b_in_HSE06": "0.60 0.35 0.72", "quadrupole_coupling_eQVzz/h_MHz": {"HSE06": -12.8, "DD-PBE0": -12.8, "r²SCAN": -12.2, "PBEsol": -12.7}, "η_in_HSE06": 0.45}, {"nucleus": "¹⁷O", "count": 1, "role": "the one with the most spin in HSE06", "place_Å": "-2.64 -1.52 -2.60", "neighbours": "1 Zn at 2.02 Å and 2 In at 2.22 to 2.23 Å", "spin_on_each_atom": {"HSE06": 0.927, "DD-PBE0": 0.927, "r²SCAN": 0.804, "PBEsol": 0.578}, "spin_in_its_sphere_in_HSE06": {"s": 0.013, "p": 0.725}, "isotropic_a_MHz": {"HSE06": -50.6, "DD-PBE0": -50.6, "r²SCAN": -94.3, "PBEsol": -20.7}, "core's_part_of_a_in_HSE06_MHz": 115, "axial_b_MHz": {"HSE06": -133, "DD-PBE0": -133, "r²SCAN": -117, "PBEsol": -82.4}, "principal_values_in_HSE06_MHz": [-317, 82.9, 81.9], "axis_of_b_in_HSE06": "0.80 0.46 0.37", "quadrupole_coupling_eQVzz/h_MHz": {"HSE06": -14.6, "DD-PBE0": -14.6, "r²SCAN": -12.3, "PBEsol": -7.92}, "η_in_HSE06": 0.02}, {"nucleus": "¹¹⁵In", "count": 2, "place_Å": "-2.47 -3.37 -1.38", "from_the_nearest_atom_with_the_most_spin_Å": 2.22, "neighbours": "6 O at 2.10 to 2.27 Å", "spin_on_each_atom": {"HSE06": -0.005, "DD-PBE0": -0.005, "r²SCAN": -0.006, "PBEsol": -0.004}, "spin_in_its_sphere_in_HSE06": {"s": -0.003, "p": -0.005}, "isotropic_a_MHz": {"HSE06": -78.6, "DD-PBE0": -77.1, "r²SCAN": -80.8, "PBEsol": -85.3}, "axial_b_MHz": {"HSE06": -2.13, "DD-PBE0": -2.11, "r²SCAN": -2.42, "PBEsol": -1.71}, "principal_values_in_HSE06_MHz": [-82.9, -77.0, -76.0], "axis_of_b_in_HSE06": "-0.02 0.79 -0.62", "quadrupole_coupling_eQVzz/h_MHz": {"HSE06": 154, "DD-PBE0": 154, "r²SCAN": 140, "PBEsol": 135}, "η_in_HSE06": 0.54}, {"nucleus": "⁶⁷Zn", "count": 1, "place_Å": "-2.45 -1.42 -4.61", "from_the_nearest_atom_with_the_most_spin_Å": 2.02, "neighbours": "5 O at 1.96 to 2.22 Å", "spin_on_each_atom": {"HSE06": 0.006, "DD-PBE0": 0.006, "r²SCAN": 0.022, "PBEsol": 0.042}, "spin_in_its_sphere_in_HSE06": {"s": -0.004, "p": -0.004, "d": 0.014}, "isotropic_a_MHz": {"HSE06": -17.2, "DD-PBE0": -17.0, "r²SCAN": -25.1, "PBEsol": -23.4}, "axial_b_MHz": {"HSE06": 1.9, "DD-PBE0": 1.91, "r²SCAN": 3.77, "PBEsol": 5.94}, "principal_values_in_HSE06_MHz": [-19.2, -18.9, -13.4], "axis_of_b_in_HSE06": "-0.48 -0.28 0.83", "quadrupole_coupling_eQVzz/h_MHz": {"HSE06": -6.75, "DD-PBE0": -6.75, "r²SCAN": -8.96, "PBEsol": -10.4}, "η_in_HSE06": 0.51}, {"nucleus": "⁶⁹Ga", "count": 2, "place_Å": "-4.15 -4.29 -4.53", "from_the_nearest_atom_with_the_most_spin_Å": 3.7, "neighbours": "5 O at 1.87 to 2.17 Å", "spin_on_each_atom": {"HSE06": -0.001, "DD-PBE0": -0.001, "r²SCAN": -0.001, "PBEsol": 0.0}, "isotropic_a_MHz": {"HSE06": -2.85, "DD-PBE0": -2.85, "r²SCAN": -6.38, "PBEsol": -8.17}, "axial_b_MHz": {"HSE06": 0.38, "DD-PBE0": 0.38, "r²SCAN": 0.33, "PBEsol": 0.23}, "principal_values_in_HSE06_MHz": [-3.27, -3.17, -2.1], "axis_of_b_in_HSE06": "0.35 0.76 0.54", "quadrupole_coupling_eQVzz/h_MHz": {"HSE06": 9.75, "DD-PBE0": 9.76, "r²SCAN": 9.0, "PBEsol": 7.98}, "η_in_HSE06": 0.35}, {"nucleus": "¹¹⁵In", "count": 2, "place_Å": "-2.43 2.28 -1.47", "from_the_nearest_atom_with_the_most_spin_Å": 3.97, "neighbours": "6 O at 2.11 to 2.29 Å", "spin_on_each_atom": {"HSE06": 0.0, "DD-PBE0": 0.0, "r²SCAN": 0.0, "PBEsol": 0.0}, "isotropic_a_MHz": {"HSE06": -2.88, "DD-PBE0": -2.79, "r²SCAN": -8.48, "PBEsol": -13.8}, "axial_b_MHz": {"HSE06": 0.25, "DD-PBE0": 0.25, "r²SCAN": 0.23, "PBEsol": 0.17}, "principal_values_in_HSE06_MHz": [-3.16, -3.09, -2.38], "axis_of_b_in_HSE06": "0.08 0.93 0.35", "quadrupole_coupling_eQVzz/h_MHz": {"HSE06": -136, "DD-PBE0": -136, "r²SCAN": -130, "PBEsol": -133}, "η_in_HSE06": 0.33}, {"nucleus": "⁶⁹Ga", "count": 2, "place_Å": "-0.84 -2.41 1.57", "from_the_nearest_atom_with_the_most_spin_Å": 4.63, "neighbours": "5 O at 1.85 to 2.17 Å", "spin_on_each_atom": {"HSE06": 0.0, "DD-PBE0": 0.0, "r²SCAN": 0.0, "PBEsol": 0.0}, "isotropic_a_MHz": {"HSE06": -2.8, "DD-PBE0": -2.77, "r²SCAN": -7.43, "PBEsol": -9.79}, "axial_b_MHz": {"HSE06": 0.25, "DD-PBE0": 0.25, "r²SCAN": 0.37, "PBEsol": 0.45}, "principal_values_in_HSE06_MHz": [-3.1, -3.01, -2.3], "axis_of_b_in_HSE06": "0.25 -0.06 0.97", "quadrupole_coupling_eQVzz/h_MHz": {"HSE06": -15.4, "DD-PBE0": -15.4, "r²SCAN": -14.9, "PBEsol": -15.7}, "η_in_HSE06": 0.85}, {"nucleus": "¹¹⁵In", "count": 1, "place_Å": "-5.82 -3.35 -1.49", "from_the_nearest_atom_with_the_most_spin_Å": 3.83, "neighbours": "6 O at 2.15 to 2.21 Å", "spin_on_each_atom": {"HSE06": 0.0, "DD-PBE0": 0.0, "r²SCAN": 0.0, "PBEsol": 0.0}, "isotropic_a_MHz": {"HSE06": -2.29, "DD-PBE0": -2.15, "r²SCAN": -1.45, "PBEsol": -0.91}, "axial_b_MHz": {"HSE06": 0.39, "DD-PBE0": 0.39, "r²SCAN": 0.4, "PBEsol": 0.29}, "principal_values_in_HSE06_MHz": [-2.72, -2.64, -1.51], "axis_of_b_in_HSE06": "0.83 0.48 -0.27", "quadrupole_coupling_eQVzz/h_MHz": {"HSE06": 149, "DD-PBE0": 148, "r²SCAN": 141, "PBEsol": 143}, "η_in_HSE06": 0.75}], "agreement_between_methods": {"about": "Each is against HSE06. The overlap is 1 − Σ|s − s′|/Σ(|s| + |s′|) over all atoms, and is 1 where their spins are the same. The counts and the mean are over the shells above that have a principal value of 5 MHz or more in HSE06, and the mean is of the changes' sizes, in the principal value whose axis lies nearest to that of HSE06's largest. DD-PBE0 has nearly HSE06's share of exact exchange in this host, so their agreement is little test.", "DD-PBE0": {"overlap_of_the_atoms'_spins": 1.0, "shells_with_the_same_sign_of_a": "3 of 3", "same_strongest_shell": true, "mean_change_in_the_largest_principal_value_percent": 1}, "r²SCAN": {"overlap_of_the_atoms'_spins": 0.87, "shells_with_the_same_sign_of_a": "3 of 3", "same_strongest_shell": true, "mean_change_in_the_largest_principal_value_percent": 22}, "PBEsol": {"overlap_of_the_atoms'_spins": 0.65, "shells_with_the_same_sign_of_a": "3 of 3", "same_strongest_shell": true, "mean_change_in_the_largest_principal_value_percent": 37}}, "host_crystal": {"space_group": "P2/m", "primitive_cell_Å": ["6.6346 0.0248 0.0275", "-1.6479 2.8543 0.0000", "1.6985 0.9806 8.6074"], "supercell_matrix": [[-2, -3, 1], [0, 3, -1], [-1, -3, -1]], "nearest_image_Å": 13.2}, "run_times": ["a rough start in PBEsol or PBEsol+U, an HSE06 relaxation, and the couplings in HSE06 and then in the three other methods, in VASP (167 atoms): 7,294 s on 32 vCPUs (Intel Xeon)."]}